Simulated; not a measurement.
{"series": "The ions of MoSₙ, in the gas", "what_changes": "the number of S ligands, n", "about": "These values are gathered from the members' own records, and the series may have further members that aren't given here. A pair of members is compared in the methods that have both. The methods disagree on it if two put it in opposite orders, each by more than any stated margin, and it's otherwise too close to tell if one is within that margin. Signs are counted likewise. A percentage is null where the mean size is within the margin. Agreement between methods doesn't show that they're right.", "quantities": [{"quantity": "the vertical ionisation energy, in eV", "methods_and_checks": ["Single points in PySCF, in a triple-zeta basis with diffuse functions (quadruple zeta for CCSD(T)), on ωB97X-D3(BJ) structures, with a shared spin–orbit shift and, unless the value is vertical, zero-point energy. A member may never have been made. The check that follows covers only the members that are marked as within it. On 24 measured vertical ionisation energies of transition metals' compounds (d⁰ and d¹⁰ halides and oxides, metallocenes and two carbonyls), ωB97M-V is off by a mean of 0.22 eV (2.3%), which passes the limit of 5% that was set beforehand, as do its trends."], "members": [{"member": "MoS", "note": "In ωB97M-V, MoS⁺ at the neutral's structure is a mixture of spins (⟨S²⟩ is 4.12, against 3.75 for a pure quartet), and no energy is corrected for that.", "ωB97M-V": 7.39, "PBE0-D3(BJ)": 7.46, "r²SCAN-D4": 7.47, "B2GP-PLYP-D3(BJ)": 7.42, "CCSD(T)": 7.31}, {"member": "MoS2", "note": "In ωB97M-V, MoS2⁺ at the neutral's structure is a mixture of spins (⟨S²⟩ is 0.91, against 0.75 for a pure doublet), and no energy is corrected for that. In the reference determinant of B2GP-PLYP-D3(BJ), MoS2 is a mixture of spins (⟨S²⟩ is 2.17, against 2.00 for a pure triplet), which makes B2GP-PLYP-D3(BJ) less sure.", "ωB97M-V": 8.24, "PBE0-D3(BJ)": 8.25, "r²SCAN-D4": 8.18, "B2GP-PLYP-D3(BJ)": 8.66, "CCSD(T)": 8.12}, {"member": "MoS3", "note": "In the reference determinant of CCSD(T), MoS3⁺ at the neutral's structure is a mixture of spins (⟨S²⟩ is 0.90, against 0.75 for a pure doublet), which makes CCSD(T) and B2GP-PLYP-D3(BJ) less sure.", "ωB97M-V": 8.91, "PBE0-D3(BJ)": 8.81, "r²SCAN-D4": 8.76, "B2GP-PLYP-D3(BJ)": 9.32, "CCSD(T)": 8.87}], "agreement": {"margin": 0.05, "all methods": {"on_each_member's_sign": {"agree": 3, "disagree": 0}, "on_each_pair's_order": {"agree": 3, "disagree": 0}}, "PBE0-D3(BJ) against ωB97M-V": {"on_each_member's_sign": {"agree": 3, "disagree": 0}, "on_each_pair's_order": {"agree": 3, "disagree": 0}, "mean_difference": -0.00667, "mean_absolute_difference_as_percent_of_the_mean_size": 0.7, "mean_absolute_difference_in_changes_between_members_as_percent_of_their_mean_size": 11.2}, "r²SCAN-D4 against ωB97M-V": {"on_each_member's_sign": {"agree": 3, "disagree": 0}, "on_each_pair's_order": {"agree": 3, "disagree": 0}, "mean_difference": -0.0433, "mean_absolute_difference_as_percent_of_the_mean_size": 1.2, "mean_absolute_difference_in_changes_between_members_as_percent_of_their_mean_size": 15.1}, "B2GP-PLYP-D3(BJ) against ωB97M-V": {"on_each_member's_sign": {"agree": 3, "disagree": 0}, "on_each_pair's_order": {"agree": 3, "disagree": 0}, "mean_difference": 0.287, "mean_absolute_difference_as_percent_of_the_mean_size": 3.5, "mean_absolute_difference_in_changes_between_members_as_percent_of_their_mean_size": 25.7}, "CCSD(T) against ωB97M-V": {"on_each_member's_sign": {"agree": 3, "disagree": 0}, "on_each_pair's_order": {"agree": 3, "disagree": 0}, "mean_difference": -0.08, "mean_absolute_difference_as_percent_of_the_mean_size": 1.0, "mean_absolute_difference_in_changes_between_members_as_percent_of_their_mean_size": 5.3}}}, {"quantity": "the adiabatic ionisation energy, in eV", "methods_and_checks": ["Single points in PySCF, in a triple-zeta basis with diffuse functions (quadruple zeta for CCSD(T)), on ωB97X-D3(BJ) structures, with a shared spin–orbit shift and, unless the value is vertical, zero-point energy. A member may never have been made. Each ion has the lowest form that any start reached. Other isomers weren't searched for, and may lie lower. The check that follows covers only the members that are marked as within it. On 23 measured adiabatic ionisation energies of transition metals' compounds (small oxides, carbonyls, Cp compounds and three monofluorides), ωB97M-V is off by a mean of 0.22 eV (2.9%), which passes the limit of 5% that was set beforehand, as do its trends."], "members": [{"member": "MoS", "note": "In the reference determinant of CCSD(T), MoS⁺ is a mixture of spins (⟨S²⟩ is 4.11, against 3.75 for a pure quartet), which makes CCSD(T) and B2GP-PLYP-D3(BJ) less sure.", "ωB97M-V": 7.34, "PBE0-D3(BJ)": 7.44, "r²SCAN-D4": 7.46, "B2GP-PLYP-D3(BJ)": 7.32, "CCSD(T)": 7.26}, {"member": "MoS2", "note": "In the reference determinant of B2GP-PLYP-D3(BJ), MoS2 is a mixture of spins (⟨S²⟩ is 2.17, against 2.00 for a pure triplet), which makes B2GP-PLYP-D3(BJ) less sure. In the reference determinant of CCSD(T), MoS2⁺ is a mixture of spins (⟨S²⟩ is 1.03, against 0.75 for a pure doublet), which makes CCSD(T) and B2GP-PLYP-D3(BJ) less sure.", "ωB97M-V": 8.11, "PBE0-D3(BJ)": 8.15, "r²SCAN-D4": 8.11, "B2GP-PLYP-D3(BJ)": 8.37, "CCSD(T)": 7.98}, {"member": "MoS3", "note": "MoS3⁺ has 1 new S–S contact at a bonding distance (2.01 Å). So this value isn't comparable with an intact ion's. ωB97M-V is 0.48 eV from CCSD(T) for this value, so the main value is unsure. The double hybrid lies 0.89 eV outside the other functionals' range for this value. Either side may be wrong, as where one determinant describes a species badly. Its own record has more doubts.", "ωB97M-V": 8.31, "PBE0-D3(BJ)": 8.35, "r²SCAN-D4": 8.56, "B2GP-PLYP-D3(BJ)": 9.44, "CCSD(T)": 8.79}], "agreement": {"margin": 0.05, "all methods": {"on_each_member's_sign": {"agree": 3, "disagree": 0}, "on_each_pair's_order": {"agree": 3, "disagree": 0}}, "PBE0-D3(BJ) against ωB97M-V": {"on_each_member's_sign": {"agree": 3, "disagree": 0}, "on_each_pair's_order": {"agree": 3, "disagree": 0}, "mean_difference": 0.06, "mean_absolute_difference_as_percent_of_the_mean_size": 0.8, "mean_absolute_difference_in_changes_between_members_as_percent_of_their_mean_size": 6.2}, "r²SCAN-D4 against ωB97M-V": {"on_each_member's_sign": {"agree": 3, "disagree": 0}, "on_each_pair's_order": {"agree": 3, "disagree": 0}, "mean_difference": 0.123, "mean_absolute_difference_as_percent_of_the_mean_size": 1.6, "mean_absolute_difference_in_changes_between_members_as_percent_of_their_mean_size": 25.8}, "B2GP-PLYP-D3(BJ) against ωB97M-V": {"on_each_member's_sign": {"agree": 3, "disagree": 0}, "on_each_pair's_order": {"agree": 3, "disagree": 0}, "mean_difference": 0.457, "mean_absolute_difference_as_percent_of_the_mean_size": 5.9, "mean_absolute_difference_in_changes_between_members_as_percent_of_their_mean_size": 118.6}, "CCSD(T) against ωB97M-V": {"on_each_member's_sign": {"agree": 3, "disagree": 0}, "on_each_pair's_order": {"agree": 3, "disagree": 0}, "mean_difference": 0.09, "mean_absolute_difference_as_percent_of_the_mean_size": 2.9, "mean_absolute_difference_in_changes_between_members_as_percent_of_their_mean_size": 62.9}}}, {"quantity": "the adiabatic electron affinity, in eV", "methods_and_checks": ["Single points in PySCF, in a triple-zeta basis with diffuse functions (quadruple zeta for CCSD(T)), on ωB97X-D3(BJ) structures, with a shared spin–orbit shift and, unless the value is vertical, zero-point energy. A member may never have been made. Each ion has the lowest form that any start reached. Other isomers weren't searched for, and may lie lower. The check that follows covers only the members that are marked as within it. On 36 measured adiabatic electron affinities of transition metals' compounds (mostly oxides and carbonyls, with only two halides), ωB97M-V is off by a mean of 0.20 eV (9.8%), which passes the limit of 12% that was set beforehand, as do its trends."], "members": [{"member": "MoS", "ωB97M-V": 1.55, "PBE0-D3(BJ)": 1.54, "r²SCAN-D4": 1.59, "B2GP-PLYP-D3(BJ)": 1.53, "CCSD(T)": 1.52}, {"member": "MoS2", "note": "In the reference determinant of B2GP-PLYP-D3(BJ), MoS2 is a mixture of spins (⟨S²⟩ is 2.17, against 2.00 for a pure triplet), which makes B2GP-PLYP-D3(BJ) less sure.", "ωB97M-V": 2.68, "PBE0-D3(BJ)": 2.61, "r²SCAN-D4": 2.55, "B2GP-PLYP-D3(BJ)": 2.39, "CCSD(T)": 2.56}, {"member": "MoS3", "note": "In the reference determinant of B2GP-PLYP-D3(BJ), MoS3⁻ is a mixture of spins (⟨S²⟩ is 0.91, against 0.75 for a pure doublet), which makes B2GP-PLYP-D3(BJ) less sure.", "ωB97M-V": 3.67, "PBE0-D3(BJ)": 3.56, "r²SCAN-D4": 3.5, "B2GP-PLYP-D3(BJ)": 3.1, "CCSD(T)": 3.47}], "agreement": {"margin": 0.05, "all methods": {"on_each_member's_sign": {"agree": 3, "disagree": 0}, "on_each_pair's_order": {"agree": 3, "disagree": 0}}, "PBE0-D3(BJ) against ωB97M-V": {"on_each_member's_sign": {"agree": 3, "disagree": 0}, "on_each_pair's_order": {"agree": 3, "disagree": 0}, "mean_difference": -0.0633, "mean_absolute_difference_as_percent_of_the_mean_size": 2.4, "mean_absolute_difference_in_changes_between_members_as_percent_of_their_mean_size": 4.7}, "r²SCAN-D4 against ωB97M-V": {"on_each_member's_sign": {"agree": 3, "disagree": 0}, "on_each_pair's_order": {"agree": 3, "disagree": 0}, "mean_difference": -0.0867, "mean_absolute_difference_as_percent_of_the_mean_size": 4.3, "mean_absolute_difference_in_changes_between_members_as_percent_of_their_mean_size": 9.9}, "B2GP-PLYP-D3(BJ) against ωB97M-V": {"on_each_member's_sign": {"agree": 3, "disagree": 0}, "on_each_pair's_order": {"agree": 3, "disagree": 0}, "mean_difference": -0.293, "mean_absolute_difference_as_percent_of_the_mean_size": 11.1, "mean_absolute_difference_in_changes_between_members_as_percent_of_their_mean_size": 25.9}, "CCSD(T) against ωB97M-V": {"on_each_member's_sign": {"agree": 3, "disagree": 0}, "on_each_pair's_order": {"agree": 3, "disagree": 0}, "mean_difference": -0.117, "mean_absolute_difference_as_percent_of_the_mean_size": 4.4, "mean_absolute_difference_in_changes_between_members_as_percent_of_their_mean_size": 8.0}}}, {"quantity": "the peak of the total cross section for ionisation by electrons, in Å²", "methods_and_checks": ["The binary-encounter-Bethe (BEB) model, on PySCF's Hartree–Fock orbitals with its threshold moved to DFT's ionisation energy, or on G₀W₀'s levels from ωB97X-D3(BJ). Both have core potentials beyond Ne. On 1 measured peak cross section of a transition metal's compound, BEB on Hartree–Fock's levels is off by 0.30 Å² (2.0%), but that is too few to judge."], "members": [{"member": "MoS", "BEB on Hartree–Fock's levels": 9.75, "BEB on G₀W₀'s levels": 11.3}, {"member": "MoS2", "note": "In the reference determinant of B2GP-PLYP-D3(BJ), MoS2 is a mixture of spins (⟨S²⟩ is 2.17, against 2.00 for a pure triplet), which makes B2GP-PLYP-D3(BJ) less sure.", "BEB on Hartree–Fock's levels": 12.2, "BEB on G₀W₀'s levels": 14.2}, {"member": "MoS3", "BEB on Hartree–Fock's levels": 15.5, "BEB on G₀W₀'s levels": 17.6}], "agreement": {"BEB on G₀W₀'s levels against BEB on Hartree–Fock's levels": {"on_each_member's_sign": {"agree": 3, "disagree": 0}, "on_each_pair's_order": {"agree": 3, "disagree": 0}, "mean_difference": 1.88, "mean_absolute_difference_as_percent_of_the_mean_size": 15.1, "mean_absolute_difference_in_changes_between_members_as_percent_of_their_mean_size": 9.6}}}, {"quantity": "the mean static electronic polarisability, in Å³", "methods_and_checks": ["ωB97M-V without its VV10 term, in PySCF, with all electrons in x2c-TZVPPall and diffuse functions. The polarisability is the electronic part alone, from the dipole in small static fields. The check that follows covers only the members that are marked as within it. On 16 measured polarisabilities (of hydrides, halides, three metallocenes and OsO4), ωB97M-V is off by a mean of 0.31 Å³ (3.6%), which passes the limit of 6% that was set beforehand, as do its trends."], "members": [{"member": "MoS", "ωB97M-V": 12.5}, {"member": "MoS2", "note": "In the reference determinant of B2GP-PLYP-D3(BJ), MoS2 is a mixture of spins (⟨S²⟩ is 2.17, against 2.00 for a pure triplet), which makes B2GP-PLYP-D3(BJ) less sure.", "ωB97M-V": 13.8}, {"member": "MoS3", "ωB97M-V": 16.1}]}]}